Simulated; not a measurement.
{"formula": "HfAl3", "space_group": "I4/mmm", "property": "relaxed structure and ground state", "method": {"name": "r²SCAN", "program": "ABINIT 10.8.3", "in_general": "The crystal is relaxed with density functional theory in ABINIT, a plane-wave PAW code, using r²SCAN, a meta-GGA functional, with spin. DFT starts from a learned potential's guess (PET-MAD or PET-OMat) where that lies near the starting structure, and from the starting structure too where the guess goes far. A few collinear magnetic orders are tried wherever a moment survives, and the relaxation keeps the starting symmetry unless such an order lowers it. All this is at 0 K, for perfectly ordered crystals, without zero-point energy, spin–orbit coupling, a Hubbard U or long-range dispersion forces. ABINIT's PAW files are the JTH set, which was made with PBE."}, "values": {"volume_Å3_per_atom": 16.91, "density_g_per_cm3": 6.37, "formation_energy_eV_per_atom": -0.439, "band_gap_eV": 0.0, "magnetic_order": "none"}, "structure": {"cell": {"a": 3.979, "c": 17.09}, "sites": [["Hf", "4e", 0, 0, 0.1194], ["Al", "4c", 0, 0.5, 0], ["Al", "4d", 0, 0.5, 0.25], ["Al", "4e", 0, 0, 0.3751]], "relaxed_in": "r²SCAN", "starting_structure": "a calculated one from the Materials Project", "before_relaxation": {"space_group": "I4/mmm", "cell": {"a": 3.97, "c": 17.086}, "sites": [["Hf", "4e", 0, 0, 0.1194], ["Al", "4c", 0, 0.5, 0], ["Al", "4d", 0, 0.5, 0.25], ["Al", "4e", 0, 0, 0.3751]]}}, "notes_on_the_results": {"notes": ["Relaxed HfAl₃: space group I4/mmm, 8 atoms in the primitive cell, 16.91 Å³ per atom, 6.37 g/cm³", "Neighbours: Hf has 12 Al (4 at 2.82, 4 at 2.85 and 4 at 2.99 Å) [cuboctahedron]. Al1 has 8 Al (4 at 2.81 and 4 at 2.92 Å) and 4 Hf at 2.85 Å [cuboctahedron]. Al2 has 8 Al (4 at 2.81 and 4 at 2.92 Å) and 4 Hf at 2.99 Å [cuboctahedron]. Al3 has 4 Hf at 2.82 Å and 8 Al at 2.92 Å [cuboctahedron]. The shortest Hf–Hf distance is 3.98 Å.", "Formation energy: −0.439 eV per atom, from hcp Hf (space group P6_3/mmc) and fcc Al (space group Fm-3m).", "Magnetism: no moments survive from a start with parallel spins.", "Band gap (r²SCAN): none, so it is a metal. The density of states at the Fermi level, averaged over about 0.1 eV, is 0.24 per eV per atom."]}, "run_times": {"this_calculation": ["The learned potential PET-MAD, first guess at the structure, which DFT may not use (8 atoms): 7 s on 4 vCPUs (AMD EPYC).", "ABINIT, r²SCAN single point, 2 runs (8 atoms): 1.7 min (75 k-points, spin-polarised, light settings) and 2.3 min (400 k-points) on 16 vCPUs (AMD EPYC).", "The learned potential PET-OMat, finite-difference Hessian to precondition DFT's relaxation, 2 runs (8 atoms): 10 to 11 s each on 4 vCPUs (AMD EPYC).", "ABINIT, r²SCAN relaxation, 2 runs (8 atoms, 2 steps): 2.0 min (144 k-points) and 4.4 min (400 k-points) on 16 vCPUs (AMD EPYC).", "ABINIT, r²SCAN single point with band energies (8 atoms, 400 k-points, bands at 87 k-points): 3.4 min on 16 vCPUs (AMD EPYC).", "Together these used 3.7 vCPU-hours."]}}